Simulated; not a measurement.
{"formula": "Ir0.746Cu0.254", "space_group": "Fm-3m", "property": "random alloy", "of": {"alloy": "Ir1-xCux", "x": 0.254}, "method": {"name": "r²SCAN on a special quasirandom cell of 63 atoms, at 0 K and without the entropy of mixing", "program": "The DFT code, and icet 4.0 for the arrangement", "known_error": "In our tests on six alloys of two metals, the mixing energy missed the measured or fitted one by 17 meV per atom on average, and by 48 in Cu–Au."}, "notes": ["Neither end member was found to have moments, and the cell was calculated without spin.", "The distances are means over each shared site's 12 nearest atoms.", "The formation energy is relative to fcc Ir and fcc Cu.", "Our list of phases has no other structure of this formula, so none was compared."], "structure": {"cell": {"a": 3.797}, "sites": [[{"Ir": 0.746, "Cu": 0.254}, "4a", 0, 0, 0]], "relaxed_in": "r²SCAN", "starting_structure": "one between the relaxed Ir and Cu, both begun in the structure of Ir, which is a measured one from the Crystallography Open Database"}, "values": {"mixing_energy_meV_per_atom": 83.4, "interaction_parameter_eV_per_shared_site": 0.44, "formation_energy_eV_per_atom": 0.083, "density_g_per_cm3": 19.36, "volume_Å3_per_atom": 13.68, "volume_above_vegards_law_percent": 1.6, "mean_nearest_neighbour_distances_Å": {"Ir–Ir": 2.69, "Ir–Cu": 2.69, "Cu–Cu": 2.65}}, "ground_state": {"method": "r²SCAN", "program": "dft", "energy_above_hull_meV_per_atom": 83}, "notes_on_the_results": {"notes": ["The mixing energy takes the end members on their usual meshes, and would be 84.2 meV per atom with them on the cell's own k-points. In our tests on small cells of metals, the k-points left errors of up to 4 meV per atom in the mixing energy.", "The structure is the supercell's average, in Ir's symmetry, and the atoms lie up to 0.10 Å from its sites. A learned potential took the relaxation's first steps, and DFT finished it."]}, "run_times": {"this_property": ["r²SCAN single point, 10 runs: from 1 s (1 atom, 16×16×16 k-mesh, light settings) to 27 s (1 atom, 7,560 k-points) on 4 vCPUs (AMD EPYC), summing to 73 s.", "r²SCAN single point (63 atoms, 120 k-points): 34 min on 16 vCPUs (AMD EPYC).", "r²SCAN relaxation, 4 runs (1 atom): from 4 s (18×18×18 k-mesh, 5 steps) to 6 s (24×24×24 k-mesh, 4 steps) on 4 vCPUs (AMD EPYC), summing to 18 s.", "r²SCAN relaxation (63 atoms, 60 k-points, 6 steps): 40 min on 16 vCPUs (AMD EPYC).", "r²SCAN single point with band energies, 2 runs (1 atom): 2 s (14×14×14 k-mesh, bands at 413 k-points) and 2 s (16×16×16 k-mesh, bands at 515 k-points) on 4 vCPUs (AMD EPYC).", "r²SCAN single point with density of states (1 atom, 21×21×21 k-mesh): 2 s on 4 vCPUs (AMD EPYC).", "r²SCAN+SOC single point with density of states (1 atom, 21×21×21 k-mesh): 8 s on 4 vCPUs (AMD EPYC).", "The learned potential PET-MAD, first guess at the structure, which DFT may not use (1 atom): 10 s on 4 vCPUs (AMD EPYC).", "The learned potential PET-MAD, relaxations of the shaken end members, with the choice of their supercell (63 atoms): 49 s on 4 vCPUs (AMD EPYC).", "icet and the learned potential PET-MAD, search for a special quasirandom structure, and its relaxation to start DFT from (63 atoms): 37 s on 4 vCPUs (Intel Xeon).", "Together these used 20 vCPU-hours.", "Of these, the runs added for a random alloy's supercell used 20 vCPU-hours.", "Its runs, timed or not, include those on its pure end members."]}}